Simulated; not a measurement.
{"formula": "K2BeI4", "space_group": "P2_1/m", "property": "lattice thermal conductivity", "of": {"temperature_K": 300}, "method": {"name": "harmonic phonons by finite displacements in r²SCAN+rVV10", "program": "Our DFT code for the forces and phonopy 4.13 for the interpolation, with our own scripts for the force constants and sums", "known_error": "In our tests of r²SCAN, 11 of 136 crystals with a measured structure had an imaginary mode, and in 7 crystals whose lowest mode was at 20i to 73i cm⁻¹, VASP's lay within 9 cm⁻¹ of it."}, "notes": ["The values leave out spin–orbit coupling.", "The remaining notes are on the crystal's structure and ground state.", "The gap of a halide in r²SCAN+rVV10 is typically 25 to 35% too narrow, by our tests.", "With spin–orbit coupling a gap in r²SCAN+rVV10 is usually too narrow, so it needn't be nearer the real one than the gap without."], "caution": "Some of these results are doubtful; see the notes after them.", "values": {"conductivity_W_per_m_K": null}, "structure": {"cell": {"a": 7.371, "b": 7.83, "c": 9.692, "beta": 109.15}, "sites": [["K", "2e", 0.1985, 0.25, 0.0401], ["K", "2e", 0.295, 0.25, 0.5837], ["Be", "2e", 0.7989, 0.25, 0.2122], ["I", "2e", 0.5859, 0.25, 0.357], ["I", "2e", 0.6281, 0.25, 0.9497], ["I", "4f", -0.0066, 0.503, 0.7269]], "relaxed_in": "r²SCAN+rVV10", "starting_structure": "a calculated one from the Alexandria database"}, "ground_state": {"method": "r²SCAN+rVV10", "program": "our DFT code", "energy_above_hull_meV_per_atom": 0, "magnetic_order": "none"}, "notes_on_the_results": {"notes": ["No conductivity was calculated, since the Boltzmann equation needs every phonon to be real.", "There are imaginary modes at 3 of the 8 wavevectors that were calculated. The lowest calculated mode is 16i cm⁻¹ at Γ. It has 74% of its kinetic energy on I and 26% on K. K moves furthest. So the crystal would probably distort at 0 K, unless zero-point motion prevents it. Heat can make such a structure stable, which harmonic phonons can't show."]}, "run_times": {"this_property": ["Our DFT code, r²SCAN+rVV10 single point (14 atoms, 32 k-points): 47 s on 4 vCPUs (Intel Xeon).", "Our DFT code, r²SCAN+rVV10 single point, 109 runs: from 8 s (14 atoms, 32 k-points) to 62 s (28 atoms, 16 k-points) on 16 vCPUs (Intel Xeon), summing to 48 min.", "Our DFT code, r²SCAN DFPT permittivity and Born charges with their ground state (14 atoms, 3×3×3 k-mesh, further k-points of its own for the field's response): 57 s on 16 vCPUs (Intel Xeon).", "phonopy, phonon spectrum and thermal properties from given force constants (14 atoms): 6 s on 4 vCPUs (Intel Xeon).", "phonopy, phonon density of states from given force constants (14 atoms): 1 s on 4 vCPUs (Intel Xeon).", "Together these used 13 vCPU-hours."]}}